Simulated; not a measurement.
{"formula": "RuAsP", "space_group": "Pmn2_1", "property": "spin–orbit splittings at the band edges", "method": {"name": "r²SCAN with spin–orbit coupling", "program": "dft", "known_error": "In our tests on 11 semiconductors with no atom heavier than tellurium, r²SCAN's split-off energies were typically 5% under the measured ones (in Carrier and Wei, arXiv:cond-mat/0403409), while its gaps are usually too narrow, and its spin splittings have had only one test against measurement (Sakano et al., arXiv:1205.3005)."}, "notes": ["The bands, and so the gap, were made self-consistent with spin–orbit coupling, with no atom moved.", "Coordinates of k are in the reciprocal axes of the conventional cell."], "structure": {"cell": {"a": 2.947, "b": 5.284, "c": 6.049}, "sites": [["Ru", "2a", 0, 0.2332, 0], ["As", "2a", 0, 0.4119, 0.3769], ["P", "2a", 0, 0.0772, 0.6367]], "relaxed_in": "r²SCAN", "starting_structure": "a calculated one from the Open Quantum Materials Database"}, "values": {"r²SCAN_gap_without_the_coupling_eV": 0.6, "r²SCAN_gap_with_the_coupling_eV": 0.58, "valence_top_at": "near k = (0.15, 0.5, 0.48)", "conduction_bottom_at": "near k = (0.24, 0, 0)", "valence_spin_splitting_meV": 44, "conduction_spin_splitting_meV": 17}, "measured": ["Measured on RuPAs (phase not stated): band gap 0.8 eV.", "Measured on RuPAs (phase not stated): optical gap 0.8 eV (298 K, approximate, sintered powder, diffuse reflectance)."], "ground_state": {"method": "r²SCAN", "program": "dft", "energy_above_hull_meV_per_atom": 6, "magnetic_order": "none"}, "notes_on_the_results": {"notes": ["Without the coupling, neither edge is a threefold level that lies clear of the other bands, so no split-off energy is given.", "Spins at the valence edge: the next level's spin isn't opposed to the edge's. The edge and the nearest level with an opposed spin lie 44 meV apart, with their spins along [0 1 0]. The edge is a valley away from the k-points at which time reversal makes them meet, so it has no linear coefficient. Of such points the band comes nearest to the edge at the zone-boundary point k = (0.5, 0, 0.5), 72 meV lower, near which its branches part by 2αk, with α of 0.05 eV Å along [0 0 1] and next to nothing across it.", "Spins at the conduction edge: the band's two branches lie 17 meV apart, with their spins along [0 1 0]. The edge is a valley away from the k-points at which time reversal makes them meet, so it has no linear coefficient.", "The remaining notes are on the crystal's structure and ground state.", "At its size, the gap in r²SCAN is typically 20 to 40% too narrow, by our tests, and can be under half the real one."]}, "run_times": {"this_property": ["r²SCAN+SOC single point with band energies (6 atoms, 168 k-points, with a search for the band edges over many further k-points): 17 s on 16 vCPUs (AMD EPYC)."]}}